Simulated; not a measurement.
{"formula": "Bi2OF4", "space_group": "C2/c", "property": "lattice thermal conductivity", "of": {"temperature_K": 300}, "method": {"name": "the phonons' Boltzmann equation with three-phonon, four-phonon and isotope scattering, and wave-like tunnelling between branches, on forces from r²SCAN+rVV10", "program": "The DFT code, phono3py 4.13 and FourPhonon 1.3, with our own scripts for the force constants", "known_error": "Our test against measurement left out runs that failed such a check."}, "notes": ["The crystal is taken as perfectly ordered, and any mixing of its elements on one kind of site, as in a solid solution, would usually lower the conductivity, and greatly if their masses differ widely.", "Wavevectors q are in the reciprocal axes of the conventional cell.", "The vibrations are calculated without spin–orbit coupling, which can shift them with such heavy atoms.", "The remaining notes are on the crystal's structure and ground state.", "Without spin–orbit coupling, a wide gap in r²SCAN+rVV10 of an oxide of Bi is typically within about 10% of the measured edge of absorption.", "With spin–orbit coupling a gap in r²SCAN+rVV10 is usually too narrow, so it needn't be nearer the real one than the gap without."], "caution": "Some of these results are doubtful; see the notes after them.", "structure": {"cell": {"a": 13.07, "b": 5.946, "c": 5.429, "beta": 114.9}, "sites": [["Bi", "8f", 0.1095, 0.2207, 0.138], ["O", "4e", 0, 0.9823, 0.25], ["F", "8f", 0.0775, 0.3576, 0.5182], ["F", "8f", 0.2268, -0.0071, 1.0004]], "relaxed_in": "r²SCAN+rVV10", "starting_structure": "a calculated one from the Materials Project"}, "values": {"conductivity_W_per_m_K": null}, "ground_state": {"method": "r²SCAN+rVV10", "program": "dft", "energy_above_hull_meV_per_atom": 0, "magnetic_order": "none"}, "notes_on_the_results": {"notes": ["The conductivity isn't settled, since much of the heat would pass by tunnelling between modes, which this method overestimates in a crystal of weakly bound layers, chains or molecules.", "The solution itself came to 1.62 W/(m K), as a mean over directions. That and the figures below may be far off, and count as no values. The force constants were fitted to the forces in 100 randomly displaced supercells, with Born charges found by perturbation theory with r²SCAN.", "By direction, the solution came to 1.59 W/(m K) along a, 1.54 along b and 1.75 along c. The lowest isn't settled, since much of it is tunnelling between modes, which this method overestimates across weakly bound layers or chains.", "The heat capacity is 2.68 MJ/(m³ K). In displacements as large as classical thermal motion's, the cubic forces are 17% of the harmonic ones. The strongest bonds set that figure, which says little of a loosely held atom. Over all the modes, most of which carry little heat, the phonons' widths are on average 6.8% of their frequencies. Four-phonon collisions make 9% of the scattering of those that carry the heat.", "Half of the heat is carried by phonons below 37 cm⁻¹, and nine tenths below 275, in a spectrum that reaches 542. Half is carried by free paths of over 9.7 nm, in modes that hold 0.98% of the heat capacity. Half is carried by phonons that are faster than 1.8 km/s, and half by those that live longer than 6.1 ps. These medians follow whichever modes still carry the heat, so more scattering can raise them.", "By frequency, in steps of 50 cm⁻¹ from zero, the shares of the heat are 65, 11, 6, 3, 3, 3, 1, 1 and 3%, with 3% above 450. By branch, counted from the lowest at each wavevector, the first 6 carry 23, 27, 19, 1, 1 and 1%, and the other 36 together 27%.", "These are the 8 modes with the largest shares of the heat on this mesh of 486 wavevectors, each with its number of equivalent wavevectors, its frequency, speed and lifetime, and their joint share: branch 3 at q = (0, 1/9, 0), ×2, 22 cm⁻¹, 3.5 km/s, 23 ps, 3.1%; branch 3 at q = (2/9, 0, −1/9), ×2, 24 cm⁻¹, 3.0 km/s, 17 ps, 2.2%; branch 2 at q = (1/3, 0, 0), ×2, 20 cm⁻¹, 2.1 km/s, 30 ps, 2.1%; branch 2 at q = (1/9, 1/9, 1/9), ×4, 23 cm⁻¹, 2.0 km/s, 18 ps, 1.9%; branch 1 at q = (1/3, 1/9, 0), ×4, 22 cm⁻¹, 1.9 km/s, 19 ps, 1.9%; branch 3 at q = (2/9, 1/9, −1/9), ×4, 33 cm⁻¹, 3.1 km/s, 8.7 ps, 1.9%; branch 2 at q = (2/9, 1/9, −1/9), ×4, 21 cm⁻¹, 2.0 km/s, 19 ps, 1.9%; branch 2 at q = (1/3, 1/9, 0), ×4, 24 cm⁻¹, 2.0 km/s, 18 ps, 1.9%. The modes nearest Γ also stand for the longer waves that the mesh misses, so their shares, and those of the lowest frequencies, depend on the mesh.", "It would be 7% higher without four-phonon scattering, the same with one isotope of each element, and the same by relaxation times, which treat every collision as resisting the flow. Tunnelling between modes gives 30% of it, or 0.49 W/(m K), which is left out of the shares of the heat above. Our own correction for the longest sound waves, which phono3py's mesh samples poorly, gives 10% of the conductivity. In grains of 100 nm, whose walls scatter every phonon, it is 1.43 W/(m K), or 88% as much. That includes 0.49 W/(m K) of tunnelling, which was calculated again with the walls' scattering added to the modes' widths. Of the heat in those grains, tunnelling aside, half is carried below 43 cm⁻¹ and nine tenths below 311, and the lowest three branches carry 64%. Tunnelling isn't calculated again for the mean values without four-phonon scattering and with one isotope of each element, but is held at 0.49 W/(m K).", "By the fitted force constants, the lowest optical mode at Γ is 61 cm⁻¹, moving the atoms mostly along b, with 91% of its kinetic energy on Bi; and the lowest mode of the waves that double the cell, at the zone-boundary point q = (1, 0, 0), is 33 cm⁻¹, moving the atoms mostly along b, with 89% of its kinetic energy on Bi. Under 40 cm⁻¹ the fit can be off by tens of cm⁻¹, and can hide a weak instability. A mode can be low because its atoms are heavy, so these shares needn't show which atom is held most loosely.", "At 300 K its phonons are strongly damped. Heat then also shifts their frequencies, which is left out, and can change the value by a third or more.", "A separate calculation of its harmonic spectrum, by frozen waves, found no imaginary mode at its own wavevectors.", "The remaining notes are on the crystal's structure and ground state.", "The crystal's relaxation moved far from the starting structure."]}, "run_times": {"this_property": ["Drawing of randomly displaced supercells: 2 s on 4 vCPUs (Intel Xeon).", "r²SCAN+rVV10 single point, 87 runs: from 6 s (56 atoms, 6 k-points) to 62 s (70 atoms, 2×2×2 k-mesh) on 16 vCPUs, summing to 19 min.", "r²SCAN+rVV10 single point, 3 runs (70 atoms): from 3 s (6 k-points) to 3 s (12 k-points) on one H100 GPU, summing to 9 s.", "r²SCAN+rVV10 single point, 14 runs: from 8 s (42 atoms, 4 k-points) to 32 s (56 atoms, 3 k-points) on 4 vCPUs (Intel Xeon), summing to 5.4 min.", "r²SCAN DFPT permittivity and Born charges with their ground state (14 atoms, 48 k-points, further k-points of its own for the field's response): 39 s on 4 vCPUs (Intel Xeon Platinum 8259CL).", "phono3py and FourPhonon, phonon Boltzmann transport with three-phonon scattering and randomly sampled four-phonon processes, after a fit of force constants to given forces (14 atoms, 486 three-phonon q-points): 6.7 min on 16 vCPUs (AMD EPYC).", "Together these used 7.1 vCPU-hours and 9 s of an H100."]}}